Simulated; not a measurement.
{"formula": "Pb3ZrTi2O9", "space_group": "Pmm2", "property": "large polarons", "method": {"name": "r²SCAN, by Fröhlich's model and Feynman's solution of it, from the band masses, the Born charges and the vibrations at Γ", "program": "dft", "known_error": "In our tests on six simple semiconductors and halides, the electrons' coupling lay within 20% of the value that follows from measurements in five (listed by Devreese, arXiv:cond-mat/0004497) and was half of it in CuCl (whose measured phonon we took from memory), and holes, edges of d or f bands and compounds of Pb, Bi or Po weren't tested."}, "notes": ["Spin–orbit coupling is left out. Where an edge is made of the levels of Pb, other than s levels, it can change that carrier's mass severalfold, and the other values change with the mass.", "Masses are in electron masses, at the polar phonons' energy from each band edge, and α is the Fröhlich coupling. The model leaves out short-range forces, which can trap a carrier whatever its α.", "Here k is in the reciprocal vectors of the cell that is given.", "The remaining notes are on the crystal's structure and ground state.", "The gap in r²SCAN is typically 20 to 30% too narrow, by our tests."], "structure": {"cell": {"a": 3.965, "b": 11.792, "c": 4.367}, "sites": [["Pb", "1a", 0, 0, 0], ["Pb", "2g", 0, 0.3251, 0.0011], ["Zr", "1d", 0.5, 0.5, 0.5586], ["Ti", "2h", 0.5, 0.1622, 0.5511], ["O", "1b", 0, 0.5, 0.6613], ["O", "1c", 0.5, 0, 0.6529], ["O", "1d", 0.5, 0.5, 0.1114], ["O", "2g", 0, 0.1625, 0.6438], ["O", "2h", 0.5, 0.163, 0.1517], ["O", "2h", 0.5, 0.3231, 0.6486]], "relaxed_in": "r²SCAN", "starting_structure": "a calculated one from the Materials Project"}, "values": {"electron_frohlich_coupling": 3.37, "electron_polaron_binding_meV": 202, "electron_polaron_mass_m_e": 4.1, "hole_frohlich_coupling": null, "hole_polaron_binding_meV": null, "hole_polaron_mass_m_e": null, "mean_longitudinal_polar_phonon_meV": 58}, "ground_state": {"method": "r²SCAN", "program": "dft", "energy_above_hull_meV_per_atom": 23, "magnetic_order": "none"}, "notes_on_the_results": {"notes": ["ε∞ is 5.84 and ε₀ is 84.0, and 1/ε∞ − 1/ε₀, as a mean over directions, is 0.157. The longitudinal polar modes that screen most lie between 28 and 98 meV. One mean stands for them only roughly.", "Electrons, at the zone-boundary point k = (0, 0, 0.5): the conductivity mass is 1.4, and α uses ⟨√m⟩² = 1.9. Summed over the polar modes, α is 3.37, and with a mean phonon of 57 meV the length √(ħ/2mω) is 6.0 Å. The polaron is bound by 202 meV, and its mass is 4.1. With the band's anisotropy, the coupling is taken to add to the polaron's mass as α = 4.42 would in a round band. By direction and band, the masses run from about 0.90 to 26 or more, so one mass stands for them only roughly. So heavy a carrier, with so short a length, may really be a small polaron, which this model doesn't describe. At 0.72 Å⁻¹ from this edge the band is still within 0.02 eV of it, where even the heaviest fitted mass would put it 0.08 eV away. So these carriers are heavier along that way than the model takes them to be, and their values are rough.", "Holes, at the zone-boundary point k = (0, 0.5, 0): the conductivity mass is 0.57, and α uses ⟨√m⟩² = 0.61. Summed over the polar modes, α is 1.94, and with a mean phonon of 58 meV the length √(ħ/2mω) is 10.4 Å. The polaron is bound by 115 meV, and its mass is 0.85. By direction and band, the masses run from about 0.34 to 1.1 or more, so one mass stands for them only roughly. None of these numbers for the holes counts as a value, since in r²SCAN another valley at a point near k = (0.5, 0, 0), or a flat stretch of the band, lies within 0.05 eV of their edge, and the model leaves that out."]}, "run_times": {"this_property": ["r²SCAN DFPT Γ-point phonons, permittivity and Born charges with their ground state (15 atoms, 72 k-points, further k-points of its own for the field's response): 53 s on 16 vCPUs (AMD EPYC).", "r²SCAN DFPT Γ-point phonons with their ground state (15 atoms, 288 k-points): 2.2 min on 16 vCPUs (AMD EPYC).", "r²SCAN single point with band energies, 6 runs (15 atoms, 50 k-points): from 15 s (bands at 10 k-points) to 28 s (bands at 56 k-points) on 4 vCPUs (AMD EPYC), summing to 2.0 min.", "Together these used 57 vCPU-minutes."]}}